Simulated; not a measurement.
{"what": "The passage of one Pd atom through monolayer 1H-MoTe₂ with O in place of one Te of the upper face.", "series": ["Metals through monolayer 1H-MoTe₂ with O in place of one Te of the upper face (the metal changes)", "Pd through openings in monolayer 1H-MoTe₂ (the opening changes)", "Pd through sheets with O in place of one chalcogen of the upper face (the sheet changes)"], "method": "Plane-wave PAW DFT in our DFT code, with a smooth cutoff about 540 eV, Gaussian smearing of 0.01 eV, a dipole correction and a search for lower electronic states at each minimum and top. Structures, and every value that names no other method, are from r²SCAN+rVV10 on Γ alone, at its own lattice constant. The values of HSE06+rVV10, rev-vdW-DF2, RPBE are single points at those structures, and not their own minima or saddles. HSE06's rVV10 has our DFT code's own fitted damping. RPBE has no dispersion. Each value under energies includes the change that r²SCAN+rVV10 gave on a Γ-centred 3×3 k-mesh. The periodic cell is neutral, with one guest, and the sheet free-standing, with no substrate, metal film or field. Energies are static, with no zero-point or thermal terms, and with collinear spin and no spin–orbit coupling.", "search": "The learned potential PET-MAD-S 1.6 proposed the structures: it dropped the atom on up to ten spots of each face (or of one, where they're alike) and put it at 16 random places in the sheet, all within 2.6 Å of the defect's middle, and relaxed 11 ways through, of which 2 had their minima relaxed in DFT. The minima and tops given here were then relaxed in r²SCAN+rVV10, with every atom free and the cell fixed, the tops by a climbing elastic band. The atom was also dropped into the widest channel in r²SCAN+rVV10 itself. The path is the lowest over all those hops, which may be joined through copies by symmetry. Hops that looked far lower than the highest weren't climbed. No path was tried on which the atom stays behind in place of one of the sheet's, so a lower route may exist.", "lab_check": "The barriers are unchecked, as we found no measured one for a metal's passage through a known opening. Against related measurements, mostly on supported sheets or bulk crystals, r²SCAN+rVV10 missed two of our marks. Taking a top under the free atom's energy plus 0.3 eV as passable, it gave 4 of 5 reported outcomes (3 of them inferred with DFT's help), but not the only one that was blocked, Au at bilayer silica. For K on graphene it gave a binding 46% (0.46 eV) stronger, and a height just over 7% lower, than those on graphite, against marks of 25% and 7%. It met our marks on 6 bond lengths in graphene's holes (1.2% off on average; 4 are EXAFS fits of N-doped carbon powders) and on adatoms' sites and magnetism (5 of 6 right, but not Co's site).", "known_errors": "The search can miss a lower path or minimum. A second one, with other random starts and twice the effort, moved 5 of 58 random cases' barriers by over 0.1 eV: one down by 0.4 eV (53%), and four up by 8 to 14%. Another learned potential led DFT to a barrier over 0.1 eV lower in 2 of 27 (by 4 to 5%), and to such a deeper minimum in 1 of 28 (by 7% of its binding). Cells about twice as large moved 10 barriers by 0.05 eV on average (1.5% of their mean, but 45% of the smallest), and their binding energies by up to 7%, though the cases that depend most on the k-mesh weren't among them. In 4 cases VASP, on the same structures, differed by up to 0.02 eV in the barrier (at most 8%) and up to 0.13 eV in the binding energy (29% of that one).", "definitions": "A minimum counts if the guest has pulled none of the sheet's atoms from its place and lies within 3.4 Å of the defect's axis, or else only where no other was found. A landing is the lowest such one that an atom dropped from that side relaxed into, which can lie within the sheet, or at which the proposed paths stopped at over 2.3 Å from the middle on that side, if the way from there has the same top. A barrier is the path's top over that landing, so it leaves out the energy to get away again afterwards. The binding energy is the free atom's and the empty sheet's, less that of the deepest minimum that counts, which needn't lie on the path. A height is over the sheet's middle plane, as that lies about the atom. The solid metal is fcc Pd.", "empty_sheet": {"cell": "Mo21O1Te41", "unstrained_lattice_constant_A": 3.54, "faces_are_alike": false, "widest_straight_channel_radius_to_the_nuclei_A": 1.92, "cell_moment_muB": {"r²SCAN+rVV10": 0.0, "HSE06+rVV10": 0.0, "rev-vdW-DF2": 0.0, "RPBE": 0.0}, "highest_filled_and_lowest_empty_level_from_the_upper_vacuum_eV": {"r²SCAN+rVV10": [-5.13, -4.0], "HSE06+rVV10": [-5.37, -3.89]}, "about": "This is the lowest form that was found from starts near the plain cut. One whose atoms have hopped to other sites could be lower.", "largest_move_as_the_opening_relaxed_A": 0.35}, "free_atom_moment_muB": {"r²SCAN+rVV10": 0.0, "HSE06+rVV10": 0.0, "rev-vdW-DF2": 0.0, "RPBE": 0.0}, "energies": {"barrier_from_above_eV": {"r²SCAN+rVV10": 1.29, "HSE06+rVV10": 1.42, "rev-vdW-DF2": 1.23, "RPBE": 1.49}, "barrier_from_below_eV": {"r²SCAN+rVV10": 1.49, "HSE06+rVV10": 1.63, "rev-vdW-DF2": 1.42, "RPBE": 1.74}, "binding_energy_eV": {"r²SCAN+rVV10": 2.86, "HSE06+rVV10": 2.47, "rev-vdW-DF2": 2.52, "RPBE": 1.77}, "top_over_the_free_atom_eV": {"r²SCAN+rVV10": -1.37, "HSE06+rVV10": -0.84, "rev-vdW-DF2": -1.1, "RPBE": -0.03}, "deepest_minimum_over_the_solid_metal_eV": {"r²SCAN+rVV10": 1.58}, "top_over_the_solid_metal_eV": {"r²SCAN+rVV10": 3.07}, "deepest_minimum_over_an_adatom_on_the_perfect_sheet_eV": {"r²SCAN+rVV10": 0.01, "HSE06+rVV10": 0.04, "rev-vdW-DF2": 0.01, "RPBE": -0.01}, "top_over_an_adatom_on_the_perfect_sheet_eV": {"r²SCAN+rVV10": 1.5, "HSE06+rVV10": 1.67, "rev-vdW-DF2": 1.43, "RPBE": 1.73}}, "agreement": {"barrier_from_above": "The 4 functionals span 0.26 eV (20% of r²SCAN+rVV10's value), and agree on the sign.", "binding_energy": "The 4 functionals span 1.09 eV (38% of r²SCAN+rVV10's value), and agree on the sign.", "top_over_the_free_atom": "The 4 functionals span 1.34 eV (98% of r²SCAN+rVV10's value), and agree on the sign."}, "rates": {"about": "log₁₀ of the passages a second of an atom at the upper landing, by Arrhenius's law with an assumed, and not calculated, attempt frequency of 10¹³ per second. It leaves out getting away on the far side, and the atom's leaving by easier ways.", "at_100_C": {"r²SCAN+rVV10": -4.4, "HSE06+rVV10": -6.2, "rev-vdW-DF2": -3.6, "RPBE": -7.1, "spread_in_decades": 3.5}, "at_400_C": {"r²SCAN+rVV10": 3.3, "HSE06+rVV10": 2.4, "rev-vdW-DF2": 3.8, "RPBE": 1.8, "spread_in_decades": 1.9}}, "landing_from_above": {"height_A": 2.82, "nearest_neighbours_A": {"O": [2.46], "Te": [2.55, 2.55], "Mo": [2.74]}, "guest_hirshfeld_moment_muB": 0.0, "guest_bader_charge_e": -0.05, "largest_move_of_a_sheet_atom_A": 0.2, "cell_moment_muB": {"r²SCAN+rVV10": 0.0, "HSE06+rVV10": 0.0, "rev-vdW-DF2": 0.0, "RPBE": 0.0}, "highest_filled_and_lowest_empty_level_from_the_upper_vacuum_eV": {"r²SCAN+rVV10": [-4.99, -3.9], "HSE06+rVV10": [-5.28, -3.79]}}, "landing_from_below": {"height_A": -3.04, "nearest_neighbours_A": {"Te": [2.53, 2.55, 2.55], "Mo": [3.01]}, "guest_hirshfeld_moment_muB": 0.0, "guest_bader_charge_e": -0.18, "largest_move_of_a_sheet_atom_A": 0.22, "cell_moment_muB": {"r²SCAN+rVV10": 0.0, "HSE06+rVV10": 0.0, "rev-vdW-DF2": 0.0, "RPBE": 0.0}, "highest_filled_and_lowest_empty_level_from_the_upper_vacuum_eV": {"r²SCAN+rVV10": [-5.11, -4.0], "HSE06+rVV10": [-5.36, -3.89]}}, "top_of_the_path": {"height_A": 1.24, "nearest_neighbours_A": {"O": [2.06], "Mo": [2.5, 2.81, 2.85], "Te": [2.52, 2.78]}, "guest_hirshfeld_moment_muB": 0.0, "guest_bader_charge_e": -0.11, "sheet_bonds_opened": ["Mo–O from 2.06 to 2.65 Å", "Mo–Te from 2.76 to 4.16 Å"], "largest_move_of_a_sheet_atom_A": 0.87, "cell_moment_muB": {"r²SCAN+rVV10": 0.0, "HSE06+rVV10": 0.0, "rev-vdW-DF2": 0.0, "RPBE": 0.0}, "highest_filled_and_lowest_empty_level_from_the_upper_vacuum_eV": {"r²SCAN+rVV10": [-4.98, -4.41], "HSE06+rVV10": [-5.19, -4.36]}, "energy_of_bending_the_sheet_alone_eV": 3.57}, "path": {"about": "From above to below, in r²SCAN+rVV10, without the finer mesh. Energies count from the landing from above, and the images' include the smearing's entropy.", "steps": [{"minimum_eV": 0.0, "height_A": 2.82, "nearest_neighbours_A": {"O": [2.46], "Te": [2.55, 2.55], "Mo": [2.74]}}, {"hop": "climbed", "top_eV": 1.2, "images_height_A": [2.82, 2.41, 1.66, 1.24, 1.09, 0.64], "images_eV": [0.0, 0.3, 0.51, 1.2, 1.12, 0.55], "images_cell_moment_muB": [0, 0, 0, 0, 0, 0]}, {"minimum_eV": 0.55, "height_A": 0.64, "nearest_neighbours_A": {"O": [2.2], "Mo": [2.57, 2.69, 2.73], "Te": [2.63, 2.65, 2.71]}}, {"hop": "climbed", "top_eV": 0.78, "images_height_A": [0.64, 0.2, -0.11, -0.43, -0.6], "images_eV": [0.55, 0.78, 0.74, 0.5, 0.36], "images_cell_moment_muB": [0, 0, 0, 0, 0]}, {"minimum_eV": 0.36, "height_A": -0.6, "nearest_neighbours_A": {"Te": [2.58, 2.61, 2.68, 2.7], "Mo": [2.64, 2.7, 2.74]}}, {"hop": "climbed", "top_eV": 0.86, "images_height_A": [-0.6, -0.71, -0.85, -1.57, -2.31, -3.39, -3.61, -3.04], "images_eV": [0.36, 0.74, 0.86, 0.8, 0.58, 0.1, 0.27, -0.19], "images_cell_moment_muB": [0, 0, 0, 0, 0, 0, 0, 0], "its_dips_relaxed": [{"minimum_eV": 0.09, "height_A": -3.45, "nearest_neighbours_A": {"Te": [2.62, 2.62, 2.63]}}]}, {"minimum_eV": -0.19, "height_A": -3.04, "nearest_neighbours_A": {"Te": [2.53, 2.55, 2.55], "Mo": [3.01]}}], "crosses_this_far_from_the_axis_A": 1.8}, "structures": {"about": "Cartesian positions in Å, from r²SCAN+rVV10, of the guest and of 24 of the sheet's atoms about its way.", "cell": [[15.928, 3.065, 0.0], [-10.619, 12.261, 0.0], [0.0, 0.0, 18.0]], "empty": ["Mo -1.58 0.92 -0.10", "O 0.00 0.00 0.85", "Te 0.00 0.00 -2.14", "Te -1.72 2.95 1.76", "Te -1.78 3.04 -1.80", "Mo 3.52 -2.03 -0.02", "Mo 1.58 0.91 -0.10", "Te 3.41 0.01 1.76", "Te 3.52 0.02 -1.80", "Mo 0.00 4.06 -0.02", "Te 1.72 2.94 1.76", "Te 1.78 3.03 -1.80", "Te -5.27 -3.04 1.81", "Mo -1.74 -5.09 0.02", "Mo -3.52 -2.03 -0.02", "Te -1.69 -2.96 1.76", "Te -1.75 -3.06 -1.80", "Mo -5.28 1.04 0.02", "Te -3.40 0.02 1.76", "Te -3.52 0.02 -1.80", "Mo 1.74 -5.09 0.02", "Mo 0.00 -1.82 -0.10", "Te 1.69 -2.96 1.76", "Te 1.74 -3.06 -1.80"], "landing_from_above": ["Pd -0.01 -1.50 2.72", "Mo -1.59 0.96 -0.11", "O 0.00 0.10 0.86", "Te 0.00 -0.03 -2.10", "Te -1.71 2.98 1.75", "Te -1.78 3.05 -1.83", "Mo 3.54 -2.03 0.00", "Mo 1.60 0.95 -0.11", "Te 3.40 0.03 1.75", "Te 3.52 0.01 -1.80", "Mo 0.00 4.07 -0.05", "Te 1.72 2.97 1.75", "Te 1.78 3.05 -1.83", "Te -5.31 -3.05 1.82", "Mo -1.74 -5.13 0.04", "Mo -3.55 -2.03 0.00", "Te -1.84 -3.05 1.86", "Te -1.72 -3.05 -1.72", "Mo -5.28 1.04 0.02", "Te -3.39 0.03 1.75", "Te -3.52 0.02 -1.80", "Mo 1.73 -5.12 0.05", "Mo -0.01 -1.80 0.00", "Te 1.83 -3.04 1.86", "Te 1.71 -3.05 -1.72"], "landing_from_below": ["Pd 0.00 -2.13 -3.23", "Mo -1.59 0.92 -0.12", "O 0.00 -0.04 0.76", "Te 0.00 0.20 -2.24", "Te -1.72 2.93 1.76", "Te -1.79 3.07 -1.79", "Mo 3.56 -2.02 -0.03", "Mo 1.59 0.92 -0.12", "Te 3.40 0.01 1.75", "Te 3.53 0.03 -1.81", "Mo 0.00 4.07 0.00", "Te 1.72 2.93 1.76", "Te 1.80 3.07 -1.78", "Te -5.27 -3.04 1.82", "Mo -1.74 -5.13 0.01", "Mo -3.56 -2.02 -0.04", "Te -1.67 -2.93 1.67", "Te -1.89 -3.14 -1.86", "Mo -5.27 1.04 0.03", "Te -3.39 0.01 1.75", "Te -3.53 0.03 -1.81", "Mo 1.74 -5.12 0.02", "Mo 0.00 -1.83 -0.24", "Te 1.66 -2.93 1.67", "Te 1.88 -3.14 -1.86"], "top_of_the_path": ["Pd -1.08 -1.22 1.23", "Mo -1.62 1.23 -0.02", "O -0.03 0.53 0.93", "Te -0.11 0.23 -2.16", "Te -1.73 3.16 1.83", "Te -1.83 3.18 -1.86", "Mo 3.58 -2.30 -0.09", "Mo 1.53 1.17 -0.18", "Te 3.28 -0.08 1.57", "Te 3.40 -0.10 -1.79", "Mo -0.01 4.14 -0.07", "Te 1.72 3.06 1.75", "Te 1.77 3.18 -1.93", "Te -5.43 -3.11 1.96", "Mo -1.76 -5.24 0.08", "Mo -3.59 -2.15 0.25", "Te -2.00 -3.39 2.13", "Te -1.52 -2.99 -1.46", "Mo -5.30 1.02 0.09", "Te -3.45 0.08 1.89", "Te -3.47 -0.06 -1.60", "Mo 1.72 -5.12 -0.02", "Mo 0.79 -1.61 -0.38", "Te 1.70 -3.06 1.75", "Te 1.92 -3.30 -2.06"]}, "run_times": ["relaxation with r²SCAN+rVV10 in our DFT code (3 atoms): 9 s on 8 vCPUs (AMD EPYC).", "starting structures, relaxed by the learned potential PET-MAD-S 1.6 (63 atoms): 37 s on 4 vCPUs (AMD EPYC).", "r²SCAN+rVV10 relaxations in our DFT code, with searches for lower electronic states, 16 runs (63 to 64 atoms): 141 to 332 s each on 16 vCPUs (AMD EPYC).", "a search for resting places and paths, by the learned potential PET-MAD-S 1.6 (64 atoms): 552 s on 8 vCPUs (Intel Xeon).", "r²SCAN+rVV10 climbing elastic band in our DFT code, with a search for lower electronic states at its top, 3 runs (64 atoms): 619 to 1,176 s each on 16 vCPUs (AMD EPYC, Intel Xeon).", "single points in our DFT code, with searches for lower electronic states, by r²SCAN+rVV10, rev-vdW-DF2, RPBE, 5 runs (1 to 64 atoms): 104 to 2,575 s each on 16 vCPUs (AMD EPYC, Intel Xeon).", "HSE06+rVV10 single point in our DFT code, started from r²SCAN+rVV10's, with searches for lower electronic states, 5 runs (1 to 64 atoms): 20 to 143 s each on one H200.", "single points in our DFT code, with searches for lower electronic states, by r²SCAN+rVV10 (63 atoms): 2,375 s on 16 vCPUs (Intel Xeon).", "r²SCAN+rVV10 relaxation of the solid metal in our DFT code (1 atoms): 8 s on 8 vCPUs (AMD EPYC)."]}